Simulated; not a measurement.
{"material": "amorphous Si₀.₇Ta₀.₃O₂.₁₅ on InP", "family": "amorphous insulators on silicon, germanium and other cubic channels", "design": {"channel": "InP", "host": "Si", "guest": "Ta", "share": 0.3, "nitrogen": 0}, "what": "one periodic stack of amorphous Si₀.₇Ta₀.₃O₂.₁₅ and InP(001), with two interfaces", "formula": "In48Ta14O113P40Si33", "method": "A stack is periodic, with two abrupt interfaces on InP(001), and has no native oxide, interlayer, hydrogen or fixed charge. Both of the channel's faces end in In. The insulator has just enough extra anions to take the electrons of the faces' cut bonds. The insulator was melted and quenched between the faces by the learned potential PET-MAD, with every mass set to 25 u, under restraints that keep the channel whole, its back bonds free of anions, the anions apart and the film unpolarised. Then r²SCAN relaxed it for up to about eight steps at one k-point, with the channel's inner planes held, and lined up the two sides by the potentials at their atoms. The insulator's edges are medians over 6 cells of the glass alone, which PET-MAD quenched and r²SCAN relaxed. They are from PBE0 with 1/ε∞ of exact exchange, in one snapshot of PET-MAD's zero-point and 300 K vibrations. The channel's edges are HSE06's at r²SCAN's lattice, with the valence edge raised as spin–orbit coupling raises r²SCAN's. The code is our DFT code, but for the channel's lattice and spin–orbit shift and the glass's ε∞, which are VASP's.", "check_against_measurements": {"summary": "This method failed its check, against internal photoemission from one group on 12 channels and photoemission from seven groups on silicon. Between channels, a change in the insulator's conduction edge over the channel's valence edge was 0.68 eV off (root mean square), where 0.5 was allowed and predicting no change gives 0.70. A change of insulator was 0.69 eV off for electrons, against 0.64, and 0.87 for holes, against 0.92. Without silica, both were about twice as far off as predicting no change. Against internal photoemission, the conduction edges of insulators other than silica lay 0.5 eV too low on silicon, on average, and 0.5 eV too high on germanium. Barriers for holes were 0.7 eV too high on average, and Al₂O₃'s and HfO₂'s on silicon 0.9 to 2.3 eV too high. Nine of the alloy channels weren't compared, SiGe among them. The channel's gap, which the barrier for electrons subtracts, is unchecked, as are the density, the permittivity and the bonds.", "properties": {}}, "caveats": ["The potential feels no long-range field, and it sets where the ions near the interface end up, and so the interface's dipole. Melting eight pairs again in r²SCAN moved their mean barriers by up to 0.7 eV, and the standard errors leave that out.", "A stack has a gap if r²SCAN gives it over 0.3 eV at its one k-point. The others are averaged in, and the mean is unsound if they are the majority.", "By our own rule, a cell is partly crystallised if its cations' strongest Bragg peak is over half a perfect crystal's. Glassy ones have 0.15 to 0.4 of it, and some lie between.", "The hybrid's gaps of these glasses can miss those of real films by about 2 eV either way. Silica's is 9.9 eV against a measured 8.9 (Afanas'ev and Stesmans, 2000)."], "this_stack": {"electron_barrier_ev": 3.191, "hole_barrier_ev": 3.517, "r2scan_gap_at_one_k_point_ev": 1.128}, "mean_of_all_stacks": {"electron_barrier_ev": 2.918, "hole_barrier_ev": 3.788, "percent_with_a_gap": 100.0}, "partly_crystallised": false, "strongest_bragg_peak_of_the_cations": 0.157, "mean_atom_of_the_channel_faces": {"bonds_to_insulator_anions": 2.375, "bonds_to_insulator_cations": 0.188, "bonds_along_the_face": 0.0, "share_with_under_four_bonds": 0.062}, "largest_force_left_ev_angstrom": 0.063, "quench_ps": 13.8, "structure_from_learned_potential": {"lattice_angstrom": [[11.81, 0.0, 0.0], [0.0, 11.81, 0.0], [0.0, 0.0, 33.369]], "sites_fractional": [["In", 0.0089, 0.9616, 0.443], ["In", 0.2662, 0.2841, 0.4501], ["In", 0.9933, 0.4917, 0.435], ["In", 0.2302, 0.746, 0.4364], ["In", 0.525, 0.0108, 0.4454], ["In", 0.7756, 0.2271, 0.4625], ["In", 0.5031, 0.5144, 0.4342], ["In", 0.7517, 0.7454, 0.4352], ["P", 0.1282, 0.3678, 0.3976], ["P", 0.3827, 0.1379, 0.4068], ["P", 0.1305, 0.8787, 0.3886], ["P", 0.369, 0.6314, 0.3941], ["P", 0.634, 0.3676, 0.402], ["P", 0.875, 0.1157, 0.4043], ["P", 0.6283, 0.88, 0.3958], ["P", 0.8775, 0.6253, 0.3923], ["In", 0.9938, 0.2413, 0.3562], ["In", 0.2624, 0.015, 0.3549], ["In", 0.001, 0.7507, 0.3503], ["In", 0.2459, 0.4975, 0.3526], ["In", 0.5058, 0.2553, 0.3561], ["In", 0.7552, 0.006, 0.3542], ["In", 0.5016, 0.7553, 0.3526], ["In", 0.7434, 0.4936, 0.3538], ["P", 0.125, 0.125, 0.3097], ["P", 0.375, 0.375, 0.3097], ["P", 0.125, 0.625, 0.3097], ["P", 0.375, 0.875, 0.3097], ["P", 0.625, 0.125, 0.3097], ["P", 0.875, 0.375, 0.3097], ["P", 0.625, 0.625, 0.3097], ["P", 0.875, 0.875, 0.3097], ["In", 0.0, 0.0, 0.2654], ["In", 0.25, 0.25, 0.2654], ["In", 0.0, 0.5, 0.2654], ["In", 0.25, 0.75, 0.2654], ["In", 0.5, 0.0, 0.2654], ["In", 0.75, 0.25, 0.2654], ["In", 0.5, 0.5, 0.2654], ["In", 0.75, 0.75, 0.2654], ["P", 0.125, 0.375, 0.2212], ["P", 0.375, 0.125, 0.2212], ["P", 0.125, 0.875, 0.2212], ["P", 0.375, 0.625, 0.2212], ["P", 0.625, 0.375, 0.2212], ["P", 0.875, 0.125, 0.2212], ["P", 0.625, 0.875, 0.2212], ["P", 0.875, 0.625, 0.2212], ["In", 0.0, 0.25, 0.177], ["In", 0.25, 0.0, 0.177], ["In", 0.0, 0.75, 0.177], ["In", 0.25, 0.5, 0.177], ["In", 0.5, 0.25, 0.177], ["In", 0.75, 0.0, 0.177], ["In", 0.5, 0.75, 0.177], ["In", 0.75, 0.5, 0.177], ["P", 0.125, 0.125, 0.1327], ["P", 0.375, 0.375, 0.1327], ["P", 0.125, 0.625, 0.1327], ["P", 0.375, 0.875, 0.1327], ["P", 0.625, 0.125, 0.1327], ["P", 0.875, 0.375, 0.1327], ["P", 0.625, 0.625, 0.1327], ["P", 0.875, 0.875, 0.1327], ["In", 0.9931, 0.0092, 0.087], ["In", 0.2507, 0.2476, 0.09], ["In", 0.005, 0.4986, 0.0901], ["In", 0.2462, 0.7515, 0.087], ["In", 0.4894, 0.0101, 0.0902], ["In", 0.7433, 0.2548, 0.0891], ["In", 0.4997, 0.5047, 0.0874], ["In", 0.74, 0.7597, 0.0911], ["P", 0.1318, 0.3734, 0.0434], ["P", 0.3705, 0.1316, 0.0438], ["P", 0.1188, 0.8786, 0.045], ["P", 0.3825, 0.6357, 0.0366], ["P", 0.6298, 0.3862, 0.044], ["P", 0.8546, 0.1294, 0.0414], ["P", 0.6185, 0.89, 0.0498], ["P", 0.8677, 0.6246, 0.0546], ["In", 0.9718, 0.2775, 0.0048], ["In", 0.2655, 0.9814, 0.0018], ["In", 0.9541, 0.7638, 0.008], ["In", 0.2953, 0.4611, 0.0045], ["In", 0.5192, 0.245, 0.0032], ["In", 0.7091, 0.008, 0.9931], ["In", 0.5074, 0.7899, 0.9963], ["In", 0.7686, 0.5169, 0.9984], ["O", 0.45, 0.719, 0.7087], ["O", 0.8684, 0.4754, 0.9035], ["O", 0.2296, 0.8029, 0.5826], ["O", 0.2971, 0.204, 0.6023], ["O", 0.3837, 0.4162, 0.4747], ["O", 0.7258, 0.4481, 0.7813], ["O", 0.8903, 0.4294, 0.7291], ["O", 0.7767, 0.0211, 0.5288], ["O", 0.1807, 0.0195, 0.9489], ["O", 0.9649, 0.0986, 0.6643], ["O", 0.8162, 0.7679, 0.6343], ["Si", 0.1363, 0.3101, 0.889], ["Si", 0.3165, 0.3931, 0.7529], ["Ta", 0.9724, 0.7504, 0.7669], ["O", 0.8638, 0.4636, 0.4751], ["Si", 0.3857, 0.2877, 0.9232], ["Ta", 0.707, 0.888, 0.6508], ["Si", 0.7643, 0.1445, 0.7716], ["Si", 0.5745, 0.0536, 0.8191], ["Si", 0.1832, 0.1285, 0.5974], ["O", 0.2036, 0.5712, 0.8264], ["O", 0.5281, 0.422, 0.7285], ["Si", 0.2461, 0.7126, 0.5475], ["O", 0.1021, 0.1765, 0.8845], ["O", 0.6001, 0.8526, 0.6084], ["O", 0.8362, 0.9285, 0.6899], ["O", 0.3216, 0.8265, 0.6518], ["Si", 0.9759, 0.4732, 0.9338], ["O", 0.8456, 0.8215, 0.545], ["Si", 0.0779, 0.7194, 0.9221], ["Si", 0.2328, 0.9867, 0.7363], ["O", 0.2205, 0.9829, 0.7852], ["O", 0.8428, 0.6516, 0.9646], ["Ta", 0.4967, 0.012, 0.9231], ["O", 0.94, 0.427, 0.8058], ["O", 0.4963, 0.7799, 0.5431], ["O", 0.3722, 0.2739, 0.7653], ["Si", 0.6256, 0.1264, 0.6919], ["O", 0.4195, 0.9339, 0.9768], ["O", 0.6333, 0.7083, 0.9657], ["O", 0.9105, 0.5615, 0.6654], ["O", 0.6122, 0.995, 0.681], ["O", 0.8222, 0.7992, 0.7785], ["O", 0.3707, 0.5649, 0.651], ["O", 0.0482, 0.7951, 0.9598], ["O", 0.2069, 0.0065, 0.6201], ["O", 0.3286, 0.6054, 0.5551], ["O", 0.7611, 0.599, 0.5411], ["O", 0.2231, 0.8791, 0.8554], ["O", 0.1819, 0.3937, 0.7662], ["O", 0.2949, 0.871, 0.7246], ["Si", 0.3319, 0.3357, 0.606], ["O", 0.6265, 0.117, 0.4851], ["O", 0.7007, 0.32, 0.8813], ["O", 0.1442, 0.1026, 0.5522], ["O", 0.2322, 0.4115, 0.6259], ["Si", 0.3267, 0.767, 0.6954], ["O", 0.9398, 0.6474, 0.581], ["O", 0.5833, 0.5677, 0.6713], ["O", 0.0829, 0.2074, 0.6156], ["O", 0.2976, 0.7764, 0.5068], ["O", 0.539, 0.0521, 0.8668], ["O", 0.1224, 0.6687, 0.5354], ["Ta", 0.954, 0.6912, 0.634], ["O", 0.3693, 0.3803, 0.562], ["O", 0.0586, 0.5832, 0.93], ["O", 0.5119, 0.1745, 0.714], ["Si", 0.7317, 0.1485, 0.6111], ["O", 0.3928, 0.3476, 0.9691], ["Ta", 0.5729, 0.4976, 0.776], ["Si", 0.3021, 0.8077, 0.8868], ["O", 0.6237, 0.6252, 0.745], ["O", 0.1125, 0.628, 0.6335], ["Si", 0.5836, 0.3892, 0.8678], ["O", 0.9492, 0.3302, 0.6628], ["O", 0.8445, 0.2529, 0.777], ["O", 0.7564, 0.0156, 0.6179], ["O", 0.5104, 0.6224, 0.8099], ["O", 0.073, 0.8276, 0.7998], ["O", 0.3741, 0.4968, 0.7784], ["Si", 0.2868, 0.8952, 0.6122], ["O", 0.0912, 0.8111, 0.4732], ["O", 0.4689, 0.0773, 0.7876], ["O", 0.9989, 0.759, 0.8838], ["O", 0.5892, 0.1211, 0.9684], ["O", 0.98, 0.9896, 0.5066], ["Si", 0.6542, 0.0786, 0.5318], ["O", 0.9308, 0.6675, 0.5002], ["O", 0.7082, 0.4122, 0.9551], ["Si", 0.9579, 0.4467, 0.6876], ["O", 0.9475, 0.9639, 0.9071], ["O", 0.8343, 0.8745, 0.4677], ["Ta", 0.7239, 0.4942, 0.4986], ["Si", 0.7574, 0.7568, 0.954], ["O", 0.2627, 0.3196, 0.9061], ["O", 0.3198, 0.4248, 0.7055], ["O", 0.6889, 0.3412, 0.4974], ["Si", 0.4367, 0.7639, 0.4997], ["O", 0.4782, 0.344, 0.8947], ["Si", 0.8604, 0.9249, 0.5126], ["Ta", 0.4646, 0.4596, 0.6746], ["O", 0.8303, 0.025, 0.7804], ["O", 0.936, 0.4391, 0.9797], ["O", 0.1172, 0.6016, 0.4601], ["O", 0.6633, 0.1689, 0.5688], ["O", 0.403, 0.1533, 0.9291], ["Si", 0.8942, 0.85, 0.886], ["O", 0.0567, 0.3658, 0.9229], ["O", 0.1214, 0.372, 0.8471], ["O", 0.0235, 0.8443, 0.6408], ["Ta", 0.3534, 0.636, 0.8149], ["O", 0.6651, 0.1517, 0.8059], ["Si", 0.2041, 0.8659, 0.8081], ["Si", 0.8467, 0.3893, 0.7727], ["Ta", 0.0951, 0.4716, 0.8032], ["Ta", 0.2067, 0.5381, 0.6634], ["O", 0.6224, 0.9337, 0.9392], ["Si", 0.0633, 0.6898, 0.4926], ["O", 0.0912, 0.4705, 0.6954], ["O", 0.1629, 0.2866, 0.4994], ["O", 0.3136, 0.093, 0.7279], ["O", 0.8487, 0.8968, 0.8441], ["O", 0.1087, 0.9943, 0.7166], ["O", 0.6605, 0.1939, 0.6507], ["O", 0.2133, 0.7438, 0.9161], ["Ta", 0.0554, 0.0708, 0.9234], ["O", 0.6626, 0.5958, 0.4594], ["O", 0.7869, 0.7957, 0.9085], ["O", 0.4007, 0.9389, 0.5906], ["O", 0.9991, 0.7919, 0.7161], ["Ta", 0.4142, 0.4924, 0.5248], ["O", 0.4445, 0.6315, 0.4859], ["O", 0.0253, 0.6049, 0.7749], ["O", 0.2927, 0.7676, 0.7926], ["O", 0.8531, 0.213, 0.6082], ["O", 0.7225, 0.1461, 0.7258], ["Ta", 0.9873, 0.9473, 0.6812], ["Si", 0.5803, 0.6758, 0.7028], ["O", 0.6444, 0.9336, 0.8096], ["Si", 0.8652, 0.6861, 0.5428], ["O", 0.6555, 0.7776, 0.6885], ["O", 0.1233, 0.0968, 0.4578], ["O", 0.5656, 0.4919, 0.5305], ["O", 0.4654, 0.8574, 0.4672], ["O", 0.3681, 0.701, 0.8661], ["Si", 0.962, 0.2139, 0.6377], ["Si", 0.7375, 0.4324, 0.9086], ["O", 0.5447, 0.3972, 0.8223], ["O", 0.809, 0.8578, 0.9843], ["O", 0.2376, 0.664, 0.7008], ["O", 0.637, 0.509, 0.8866], ["Si", 0.421, 0.1526, 0.7495], ["O", 0.9244, 0.2193, 0.4979], ["O", 0.9838, 0.1593, 0.9591], ["Ta", 0.0684, 0.1594, 0.5048], ["Si", 0.7798, 0.9136, 0.8029], ["Si", 0.5171, 0.8882, 0.5726], ["O", 0.3948, 0.8957, 0.903], ["O", 0.559, 0.987, 0.5427], ["O", 0.4469, 0.3472, 0.6351]]}, "structure_after_r2scan": {"lattice_angstrom": [[11.81, 0.0, 0.0], [0.0, 11.81, 0.0], [0.0, 0.0, 33.369]], "sites_fractional": [["In", 0.0117, 0.9497, 0.4441], ["In", 0.2757, 0.2777, 0.4489], ["In", 0.9964, 0.4857, 0.4341], ["In", 0.233, 0.7402, 0.4365], ["In", 0.5265, 0.0007, 0.4464], ["In", 0.7867, 0.2101, 0.4666], ["In", 0.5111, 0.5089, 0.4349], ["In", 0.7548, 0.7384, 0.4367], ["P", 0.1328, 0.3618, 0.3976], ["P", 0.3869, 0.1298, 0.4064], ["P", 0.1329, 0.8724, 0.3887], ["P", 0.3731, 0.6267, 0.3953], ["P", 0.6386, 0.3628, 0.4024], ["P", 0.8782, 0.1085, 0.4056], ["P", 0.6316, 0.8742, 0.3965], ["P", 0.8789, 0.6208, 0.3924], ["In", 0.9931, 0.2389, 0.3569], ["In", 0.2613, 0.0134, 0.3553], ["In", 0.9997, 0.7489, 0.3504], ["In", 0.2464, 0.4971, 0.353], ["In", 0.5068, 0.2546, 0.3566], ["In", 0.7547, 0.0046, 0.3547], ["In", 0.5009, 0.7535, 0.3531], ["In", 0.7419, 0.4917, 0.354], ["P", 0.125, 0.125, 0.3097], ["P", 0.375, 0.375, 0.3097], ["P", 0.125, 0.625, 0.3097], ["P", 0.375, 0.875, 0.3097], ["P", 0.625, 0.125, 0.3097], ["P", 0.875, 0.375, 0.3097], ["P", 0.625, 0.625, 0.3097], ["P", 0.875, 0.875, 0.3097], ["In", 0.0, 0.0, 0.2654], ["In", 0.25, 0.25, 0.2654], ["In", 0.0, 0.5, 0.2654], ["In", 0.25, 0.75, 0.2654], ["In", 0.5, 0.0, 0.2654], ["In", 0.75, 0.25, 0.2654], ["In", 0.5, 0.5, 0.2654], ["In", 0.75, 0.75, 0.2654], ["P", 0.125, 0.375, 0.2212], ["P", 0.375, 0.125, 0.2212], ["P", 0.125, 0.875, 0.2212], ["P", 0.375, 0.625, 0.2212], ["P", 0.625, 0.375, 0.2212], ["P", 0.875, 0.125, 0.2212], ["P", 0.625, 0.875, 0.2212], ["P", 0.875, 0.625, 0.2212], ["In", 0.0, 0.25, 0.177], ["In", 0.25, 0.0, 0.177], ["In", 0.0, 0.75, 0.177], ["In", 0.25, 0.5, 0.177], ["In", 0.5, 0.25, 0.177], ["In", 0.75, 0.0, 0.177], ["In", 0.5, 0.75, 0.177], ["In", 0.75, 0.5, 0.177], ["P", 0.125, 0.125, 0.1327], ["P", 0.375, 0.375, 0.1327], ["P", 0.125, 0.625, 0.1327], ["P", 0.375, 0.875, 0.1327], ["P", 0.625, 0.125, 0.1327], ["P", 0.875, 0.375, 0.1327], ["P", 0.625, 0.625, 0.1327], ["P", 0.875, 0.875, 0.1327], ["In", 0.9959, 0.0058, 0.0868], ["In", 0.255, 0.2433, 0.0887], ["In", 0.0076, 0.496, 0.0896], ["In", 0.2451, 0.7515, 0.0866], ["In", 0.4917, 0.0082, 0.0889], ["In", 0.7479, 0.2494, 0.0889], ["In", 0.4993, 0.5032, 0.0879], ["In", 0.7447, 0.7545, 0.0906], ["P", 0.1333, 0.3683, 0.0416], ["P", 0.3799, 0.1339, 0.0406], ["P", 0.121, 0.8795, 0.0425], ["P", 0.3799, 0.6268, 0.0363], ["P", 0.6318, 0.3832, 0.0454], ["P", 0.8531, 0.1188, 0.04], ["P", 0.6203, 0.8831, 0.0488], ["P", 0.8675, 0.6161, 0.0528], ["In", 0.9775, 0.2611, 0.0045], ["In", 0.2736, 0.9828, 0.9996], ["In", 0.9568, 0.7594, 0.0091], ["In", 0.3011, 0.4484, 0.002], ["In", 0.54, 0.2465, 0.9976], ["In", 0.7096, 0.9932, 0.9902], ["In", 0.5066, 0.7749, 0.9976], ["In", 0.7669, 0.4994, 0.9975], ["O", 0.4544, 0.7101, 0.7071], ["O", 0.844, 0.4502, 0.9029], ["O", 0.2365, 0.7899, 0.5809], ["O", 0.3047, 0.1878, 0.6028], ["O", 0.3921, 0.406, 0.4742], ["O", 0.7385, 0.4328, 0.7804], ["O", 0.8998, 0.3989, 0.7281], ["O", 0.7822, 0.0207, 0.5252], ["O", 0.1905, 0.9853, 0.9441], ["O", 0.9746, 0.0877, 0.6638], ["O", 0.8242, 0.7522, 0.6379], ["Si", 0.1305, 0.2851, 0.8882], ["Si", 0.325, 0.3714, 0.7524], ["Ta", 0.9822, 0.7215, 0.7603], ["O", 0.8742, 0.4583, 0.4767], ["Si", 0.3763, 0.2669, 0.9227], ["Ta", 0.7123, 0.8684, 0.6528], ["Si", 0.7661, 0.1232, 0.7725], ["Si", 0.5775, 0.0251, 0.8174], ["Si", 0.193, 0.1105, 0.5959], ["O", 0.2086, 0.5562, 0.8224], ["O", 0.5405, 0.3986, 0.7276], ["Si", 0.2544, 0.6967, 0.5469], ["O", 0.1041, 0.1504, 0.882], ["O", 0.6069, 0.8261, 0.6111], ["O", 0.8432, 0.9164, 0.6915], ["O", 0.3172, 0.8044, 0.6518], ["Si", 0.9591, 0.4478, 0.9297], ["O", 0.8403, 0.815, 0.5456], ["Si", 0.0731, 0.6898, 0.9201], ["Si", 0.2321, 0.9663, 0.7384], ["O", 0.2312, 0.96, 0.7873], ["O", 0.8338, 0.628, 0.9616], ["Ta", 0.4928, 0.99, 0.9218], ["O", 0.9506, 0.3996, 0.806], ["O", 0.501, 0.7604, 0.5451], ["O", 0.3777, 0.2508, 0.7648], ["Si", 0.6274, 0.1075, 0.6924], ["O", 0.4251, 0.9222, 0.9753], ["O", 0.6285, 0.6989, 0.9639], ["O", 0.9183, 0.5425, 0.6661], ["O", 0.6166, 0.9758, 0.6817], ["O", 0.8384, 0.7804, 0.7759], ["O", 0.3779, 0.5454, 0.6519], ["O", 0.0472, 0.7605, 0.9591], ["O", 0.2146, 0.9907, 0.62], ["O", 0.3363, 0.5896, 0.5551], ["O", 0.7739, 0.5866, 0.5441], ["O", 0.2226, 0.8423, 0.8541], ["O", 0.1898, 0.3722, 0.7649], ["O", 0.2874, 0.8494, 0.7246], ["Si", 0.3408, 0.3194, 0.6054], ["O", 0.6174, 0.1062, 0.4879], ["O", 0.6793, 0.287, 0.8845], ["O", 0.1665, 0.0825, 0.5498], ["O", 0.2399, 0.3948, 0.6248], ["Si", 0.3272, 0.7477, 0.6957], ["O", 0.9514, 0.6521, 0.5843], ["O", 0.5874, 0.5537, 0.6719], ["O", 0.0854, 0.1868, 0.6103], ["O", 0.3064, 0.7608, 0.5063], ["O", 0.5332, 0.0227, 0.8637], ["O", 0.1323, 0.6503, 0.5344], ["Ta", 0.965, 0.6815, 0.6394], ["O", 0.3772, 0.3627, 0.5611], ["O", 0.0454, 0.5538, 0.9235], ["O", 0.5089, 0.1532, 0.7113], ["Si", 0.7347, 0.1288, 0.612], ["O", 0.402, 0.3351, 0.9658], ["Ta", 0.5825, 0.4723, 0.7759], ["Si", 0.301, 0.7768, 0.8874], ["O", 0.6176, 0.6073, 0.7464], ["O", 0.1218, 0.6124, 0.6347], ["Si", 0.569, 0.3574, 0.8663], ["O", 0.9571, 0.3162, 0.6584], ["O", 0.8462, 0.2314, 0.7779], ["O", 0.7592, 0.9954, 0.6183], ["O", 0.5215, 0.5901, 0.8134], ["O", 0.0948, 0.7933, 0.7897], ["O", 0.3844, 0.475, 0.7771], ["Si", 0.2923, 0.8777, 0.6124], ["O", 0.0997, 0.8038, 0.4752], ["O", 0.4758, 0.0501, 0.7841], ["O", 0.9987, 0.7396, 0.8823], ["O", 0.5937, 0.1101, 0.9656], ["O", 0.9866, 0.978, 0.5088], ["Si", 0.6546, 0.064, 0.533], ["O", 0.9368, 0.6655, 0.5029], ["O", 0.6896, 0.3875, 0.957], ["Si", 0.9654, 0.4263, 0.6868], ["O", 0.9483, 0.9441, 0.908], ["O", 0.8415, 0.8681, 0.4678], ["Ta", 0.7349, 0.4841, 0.5008], ["Si", 0.7558, 0.7383, 0.9527], ["O", 0.2442, 0.2958, 0.915], ["O", 0.3296, 0.4024, 0.7049], ["O", 0.7033, 0.3292, 0.499], ["Si", 0.4457, 0.7491, 0.5007], ["O", 0.4498, 0.3194, 0.8866], ["Si", 0.8647, 0.9175, 0.5135], ["Ta", 0.4739, 0.4398, 0.6745], ["O", 0.8359, 0.0052, 0.7789], ["O", 0.9274, 0.4148, 0.9763], ["O", 0.1172, 0.5973, 0.4583], ["O", 0.6624, 0.1513, 0.5707], ["O", 0.4, 0.1331, 0.9274], ["Si", 0.8956, 0.8319, 0.8856], ["O", 0.03, 0.3381, 0.9145], ["O", 0.1415, 0.35, 0.8463], ["O", 0.0309, 0.8402, 0.6394], ["Ta", 0.3658, 0.6118, 0.8159], ["O", 0.6681, 0.1259, 0.807], ["Si", 0.2181, 0.8361, 0.8063], ["Si", 0.8563, 0.3667, 0.7727], ["Ta", 0.1047, 0.4481, 0.8027], ["Ta", 0.2141, 0.5178, 0.6636], ["O", 0.6246, 0.9226, 0.936], ["Si", 0.0689, 0.6815, 0.4933], ["O", 0.0994, 0.4465, 0.6948], ["O", 0.1764, 0.2717, 0.4986], ["O", 0.3115, 0.072, 0.7276], ["O", 0.8552, 0.8775, 0.8428], ["O", 0.1037, 0.9712, 0.7213], ["O", 0.6661, 0.1752, 0.6517], ["O", 0.2099, 0.7091, 0.9147], ["Ta", 0.0635, 0.0462, 0.9228], ["O", 0.6738, 0.5856, 0.4614], ["O", 0.7865, 0.7788, 0.9072], ["O", 0.4108, 0.9196, 0.5934], ["O", 0.9965, 0.7473, 0.7065], ["Ta", 0.4235, 0.4774, 0.525], ["O", 0.4554, 0.6175, 0.4864], ["O", 0.0237, 0.576, 0.7721], ["O", 0.3196, 0.7479, 0.7926], ["O", 0.8563, 0.1918, 0.607], ["O", 0.7201, 0.1292, 0.7272], ["Ta", 0.9921, 0.9374, 0.6808], ["Si", 0.5823, 0.6605, 0.7038], ["O", 0.6522, 0.9082, 0.8068], ["Si", 0.8726, 0.6807, 0.5462], ["O", 0.6645, 0.76, 0.6918], ["O", 0.1304, 0.0815, 0.4571], ["O", 0.5751, 0.4778, 0.531], ["O", 0.4798, 0.8431, 0.469], ["O", 0.3717, 0.6706, 0.8678], ["Si", 0.9684, 0.1983, 0.6348], ["Si", 0.7159, 0.4031, 0.9101], ["O", 0.5526, 0.3623, 0.819], ["O", 0.8093, 0.84, 0.9825], ["O", 0.2441, 0.6404, 0.7025], ["O", 0.6167, 0.4769, 0.8865], ["Si", 0.4229, 0.1291, 0.7482], ["O", 0.9403, 0.208, 0.4982], ["O", 0.0113, 0.1365, 0.9619], ["Ta", 0.0828, 0.1445, 0.5046], ["Si", 0.7892, 0.8912, 0.8009], ["Si", 0.5256, 0.8656, 0.5752], ["O", 0.3921, 0.8673, 0.903], ["O", 0.5743, 0.9612, 0.5455], ["O", 0.4565, 0.3305, 0.6338]]}, "definitions": "The barrier for holes is the channel's valence edge less the insulator's, and that for electrons is the insulator's conduction edge less the channel's. By our own rule, the glass's valence edge passes over one filled level for every 20 anions, which in oxides usually puts it 0.2 to 0.7 eV under the highest, and with nitrogen can put it further. Its conduction edge passes over up to as many empty levels that are spread over fewer than ten atoms.", "run_times": ["r²SCAN and HSE06 on the channel's crystal in our DFT code (8 atoms): 28 s on 16 vCPUs (AMD EPYC).", "melt, quench and vibrations of the glass with PET-MAD, 6 runs (107 atoms): 2,480 to 3,565 s each on 4 vCPUs (AMD EPYC).", "r²SCAN relaxation of the glass in our DFT code, 6 runs (107 atoms): 156 to 542 s each on 16 vCPUs (Intel Xeon).", "levels of the glass in our DFT code, once with HSE06 and twice with dielectric-dependent PBE0, 6 runs (107 atoms): 221 to 719 s each on 16 vCPUs (AMD EPYC, Intel Xeon).", "melt and quench of the insulator on the channel with PET-MAD, 10 runs (248 atoms): 634 to 2,780 s each on 16 vCPUs (AMD EPYC, Intel Xeon).", "r²SCAN relaxation of the stack in our DFT code, 10 runs (248 atoms): 253 to 411 s each on 16 vCPUs (AMD EPYC, Intel Xeon)."]}